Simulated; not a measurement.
{"formula": "YScTa2Ge2", "space_group": "P4mm", "property": "relaxed structure and formation energy", "method": {"name": "r²SCAN", "program": "dft", "known_error": "On alloys and other crystals with few anions or none in our tests, it missed measured formation enthalpies by 0.05 eV per atom and volumes by 1.5% on average. Its competing phases and elements may have used any of our builds. Put on one zero, their energies agreed within 0.13 meV per atom in nine of ten, but about one magnetic run in fifty ended in another state."}, "notes": ["A learned potential took the relaxation's first steps, and DFT finished it. No distortion of lower symmetry was looked for, except any that an order of spins or orbitals brings, so the crystal may be unstable against one.", "The values with spin–orbit coupling rest on a further run, with no atom moved and the spins started along c. All the others leave it out.", "The hull is built from a list of measured and predicted phases of these elements, in the same method. Most of those were relaxed by a learned potential and then loosely by DFT, which in a few left the potential's cell as it was.", "In our tests the cohesive energies of 22 transition metals missed by 0.4 eV per atom on average, and a compound carries its elements' errors in proportion.", "The states at the Fermi level are averaged over about 0.1 eV.", "A label such as Ge1 counts that element's sites, in the structure's order.", "Our list of phases has no other structure of this formula, so none was compared.", "r²SCAN can give a metal moments that are too large, or that the real one lacks, and can choose the wrong order."], "values": {"formation_energy_eV_per_atom": -0.67, "energy_above_hull_meV_per_atom": 27, "cohesive_energy_eV_per_atom": 5.97, "band_gap_eV": 0.0, "states_at_fermi_level_per_eV_per_atom": 0.36, "unenhanced_sommerfeld_coefficient_mJ_per_K2_per_mol_of_atoms": 0.84, "density_g_per_cm3": 8.84, "volume_Å3_per_atom": 20.08, "magnetic_order": "ferromagnetic", "kind_of_order_is_decided_in_this_method": true, "net_moment_μB_per_formula_unit": 1.29, "formation_energy_with_spin_orbit_eV_per_atom": -0.669, "band_gap_with_spin_orbit_eV": 0.0, "states_at_fermi_level_with_spin_orbit_per_eV_per_atom": 0.37, "dimensions_of_bonding": 3, "is_polar": true, "nearest_neighbours_Å": {"Ta–Ge": 2.76, "Sc–Ge": 2.88, "Y–Ge": 2.93}, "neighbours": {"Y": "5 Ge (4 at 2.93 and 1 at 2.98 Å), 4 Ta at 3.41 Å and 4 Sc at 3.61 Å", "Sc": "5 Ge (4 at 2.88 and 1 at 3.14 Å), 4 Ta at 3.28 Å and 4 Y at 3.61 Å", "Ta": "4 Ge at 2.76 Å, 4 Ta at 2.80 Å, 2 Sc at 3.28 Å and 2 Y at 3.41 Å", "Ge1": "4 Ta at 2.76 Å, 4 Sc at 2.88 Å and 1 Y at 2.98 Å", "Ge2": "4 Ta at 2.76 Å, 4 Y at 2.93 Å and 1 Sc at 3.14 Å"}, "shortest_distances_of_other_pairs_Å": {"Y–Y": 3.96, "Sc–Sc": 3.96, "Ge–Ge": 3.96}, "lowest_mixture_of_other_formulas": [{"formula": "Y2Sc3Ge4", "space_group": "P2_1/c", "share_of_atoms": 0.5, "formation_energy_eV_per_atom": -1.011, "structure_is_by_analogy": true}, {"formula": "Ta3Ge", "space_group": "P4_2/n", "share_of_atoms": 0.278, "formation_energy_eV_per_atom": -0.329, "structure_is_from": "the Materials Project"}, {"formula": "Ta", "space_group": "P-42_1m", "share_of_atoms": 0.125, "formation_energy_eV_per_atom": -0.01, "lies_below_the_elements_reference": true, "structure_is_from": "the Materials Project"}, {"formula": "Y4Ge3", "space_group": "I-43d", "share_of_atoms": 0.097, "formation_energy_eV_per_atom": -1.013, "structure_is_by_analogy": true}], "energy_above_that_mixture_meV_per_atom": 27}, "structure": {"cell": {"a": 3.959, "c": 7.686}, "sites": [["Y", "1a", 0, 0, 0], ["Sc", "1b", 0.5, 0.5, 0.2971], ["Ta", "2c", 0.5, 0, 0.6381], ["Ge", "1a", 0, 0, 0.3877], ["Ge", "1b", 0.5, 0.5, 0.8889]], "relaxed_in": "r²SCAN", "before_relaxation": {"source": "a calculated one from the Open Quantum Materials Database", "space_group": "P4mm", "cell": {"a": 3.987, "c": 7.667}, "sites": [["Y", "1a", 0, 0, 0], ["Sc", "1b", 0.5, 0.5, 0.2962], ["Ta", "2c", 0.5, 0, 0.6381], ["Ge", "1a", 0, 0, 0.3854], ["Ge", "1b", 0.5, 0.5, 0.8924]]}}, "notes_on_the_results": {"notes": ["The formation energy is relative to hcp Y (ferromagnetic in r²SCAN, unlike the real metal; the moments lower that metal by about 40 meV per Y atom), hcp Sc (ferromagnetic in r²SCAN, unlike the real metal; the moments lower that metal by about 40 meV per Sc atom), bcc Ta and diamond Ge."]}, "run_times": {"relaxation_and_ground_state": ["The learned potential PET-MAD, first guess at the structure, which DFT may not use (6 atoms): 12 s on 4 vCPUs (AMD EPYC).", "r²SCAN single point, 10 runs: from 8 s (6 atoms, 64 k-points, spin-polarised) to 34 s (6 atoms, 784 k-points, spin-polarised) on 4 vCPUs (AMD EPYC), summing to 3.6 min.", "r²SCAN single point, 3 runs (spin-polarised): from 15 s (12 atoms, 392 k-points) to 45 s (24 atoms, 108 k-points, light settings) on 16 vCPUs (AMD EPYC), summing to 78 s.", "r²SCAN relaxation (6 atoms, 294 k-points, spin-polarised, 5 steps): 13 s on 16 vCPUs (AMD EPYC).", "r²SCAN single point (12 atoms, 192 k-points, spin-polarised, light settings): 36 s on 16 vCPUs (AMD EPYC).", "r²SCAN single point with band energies (6 atoms, 784 k-points, bands at 186 k-points, spin-polarised): 15 s on 16 vCPUs (AMD EPYC).", "r²SCAN single point with density of states (6 atoms, 144 k-points, 1,152-point k-mesh for the density of states, spin-polarised): 28 s on 4 vCPUs (AMD EPYC).", "r²SCAN+SOC single point with density of states (6 atoms, 144 k-points, 1,152-point k-mesh for the density of states): 19 s on 16 vCPUs (AMD EPYC).", "Together these used 60 vCPU-minutes."]}}